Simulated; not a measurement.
{"formula": "CaPuI6", "space_group": "R-3", "property": "relaxed structure and formation energy", "method": {"name": "r²SCAN+rVV10", "program": "dft", "known_error": "On compounds of Pa to Cm in our tests, with or without rVV10, it missed over 50 measured formation enthalpies by 0.07 to 0.08 eV per atom and 147 volumes by 2.2% on average."}, "notes": ["The values with spin–orbit coupling rest on a further run, with no atom moved and the spins started along c. All the others leave it out. With Pa to Cm we haven't tested the coupling's effect on the formation energy against measurement, and it can differ much between functionals and between programs.", "The hull is built from a list of measured and predicted phases of these elements, in the same method. Most of those were relaxed by a learned potential and then loosely by DFT, which in a few left the potential's cell as it was.", "In our tests the cohesive energies of Th to Cm missed by up to 1 eV per atom.", "The density takes Pu's mass number as 244.", "The formation energy is relative to fcc Ca, distorted δ-Pu (not its usual form, antiferromagnetic in r²SCAN+rVV10, unlike the real metal) and solid I₂.", "Our list of phases has no other structure of this formula, so none was compared.", "A partly filled 5f shell has several states in r²SCAN, and a calculation can end in one that is up to 0.1 eV per atom above the lowest, with another gap and another ranking of the magnetic orders.", "The moments on plutonium are the spins alone, without the orbital moment, which opposes the spin and is usually as large or larger. The real moments on plutonium, and their order, may be quite different, or they may vanish.", "Plutonium has no stable isotope, so this crystal is radioactive.", "r²SCAN+rVV10 can choose the wrong magnetic order, or give one to a crystal that really has none."], "caution": "Some of these results are doubtful; see the notes after them.", "values": {"formation_energy_eV_per_atom": -1.342, "energy_above_hull_meV_per_atom": 58, "cohesive_energy_eV_per_atom": 3.17, "band_gap_eV": 0.44, "gap_is_direct": false, "least_direct_gap_eV": 0.63, "density_g_per_cm3": 5.21, "volume_Å3_per_atom": 41.65, "magnetic_order": "ferromagnetic", "kind_of_order_is_decided_in_this_method": false, "net_moment_μB_per_formula_unit": 4.0, "formation_energy_with_spin_orbit_eV_per_atom": -1.343, "band_gap_with_spin_orbit_eV": 0.43, "dimensions_of_bonding": 3, "is_polar": false, "nearest_neighbours_Å": {"Pu–I": 3.0, "Ca–I": 3.12}, "neighbours": {"Ca": "6 I at 3.12 Å [CaI₆ octahedron]", "Pu": "6 I at 3.00 Å [PuI₆ octahedron]", "I": "1 Pu at 3.00 Å and 1 Ca at 3.12 Å"}, "lowest_mixture_of_other_formulas": [{"formula": "PuI3", "space_group": "Cmcm", "share_of_atoms": 0.5, "formation_energy_eV_per_atom": -1.414, "structure_is_from": "the Materials Project"}, {"formula": "CaI2", "space_group": "P-3m1", "share_of_atoms": 0.375, "formation_energy_eV_per_atom": -1.849, "structure_is_from": "the Materials Project"}, {"formula": "I2", "share_of_atoms": 0.125}], "energy_above_that_mixture_meV_per_atom": 58}, "structure": {"cell": {"a": 7.422, "c": 20.954}, "sites": [["Ca", "3a", 0, 0, 0], ["Pu", "3b", 0, 0, 0.5], ["I", "18f", -0.0035, 0.3462, 0.0837]], "relaxed_in": "r²SCAN+rVV10", "before_relaxation": {"source": "a guess, made by putting other elements into a known structure and scaling its cell", "space_group": "R-3", "cell": {"a": 7.735, "c": 22.439}, "sites": [["Ca", "3a", 0, 0, 0], ["Pu", "3b", 0, 0, 0.5], ["I", "18f", 0.0107, 0.3676, 0.0919]]}}, "notes_on_the_results": {"notes": ["DFT reaches this structure both by itself and after a learned potential has taken the relaxation's first steps. No distortion of lower symmetry was looked for, except any that an order of spins or orbitals brings, so the crystal may be unstable against one.", "Another state ties with parallel spins, which are shown by convention.", "Through its 6 I, Ca shares corners with 6 Pu. Through its 6 I, Pu shares corners with 6 Ca.", "The magnetic order is undecided, since the lowest states are too close to rank with confidence.", "The gap depends on the order: in r²SCAN+rVV10 and on the same k-points, another state, with opposed spins and no net moment, has a gap that is 0.09 eV wider.", "The band gap is indirect, from Γ to the zone-boundary point k = (0, 0, 1.5). Both edges of the gap belong to the majority spin. The least direct gap within one spin lies at the zone-boundary point k = (0, 0, 1.5). r²SCAN puts the filled 5f levels of plutonium too high and the empty ones too low, so the real gap may be much wider than r²SCAN's, as it was by 1.5 to 2 eV in our tests of three dioxides. Here k is in the reciprocal axes of the conventional cell.", "Spin–orbit coupling changes the gap by at most a third, and on average narrows the direct gaps by under a third of the least one, so the bands are taken not to be inverted by it."]}, "run_times": {"relaxation_and_ground_state": ["The learned potential PET-OMat, first guess at the structure, which DFT may not use (8 atoms): 9 s on 4 vCPUs (Intel Xeon).", "r²SCAN+rVV10 single point, 3 runs (8 atoms, spin-polarised): from 79 s (4×4×4 k-mesh, light settings) to 2.0 min (25 k-points) on 4 vCPUs (Intel Xeon), summing to 5.2 min.", "r²SCAN+rVV10 single point, 5 runs (spin-polarised): from 38 s to 59 s (both of those: 16 atoms, 32 k-points, light settings) on 16 vCPUs (Intel Xeon), summing to 4.0 min.", "r²SCAN+rVV10 relaxation, 6 runs (spin-polarised): from 45 s (8 atoms, 3×3×3 k-mesh, 2 steps) to 4.4 min (8 atoms, 5×5×5 k-mesh, 9 steps) on 16 vCPUs (Intel Xeon), summing to 15 min.", "r²SCAN+rVV10 single point with band energies, 4 runs (8 atoms, spin-polarised): from 48 s (50 k-points, bands at 15 k-points) to 73 s (128 k-points, bands at 88 k-points) on 16 vCPUs (Intel Xeon), summing to 4.0 min.", "r²SCAN+rVV10+SOC single point with band energies, 2 runs (8 atoms, 50 k-points): 2.9 min (bands at 15 k-points) and 7.2 min (with a search for the band edges over many further k-points) on 16 vCPUs (Intel Xeon).", "Together these used 9.1 vCPU-hours."]}}